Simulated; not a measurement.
{"material": "YAs on AlP(001)", "family": "semiconductors under one contact", "design": {"semiconductor": "AlP", "face": "(001)", "contact": "YAs"}, "name": "YAs on AlP(001)", "semiconductor": "AlP", "semiconductor_face": "(001)", "contact": "YAs", "contact_structure": "rock salt", "contact_space_group": "Fm-3m", "spin": "none, so any magnetic order is left out", "terminating_element": null, "segregated_element": null, "method": "Periodic cells of alternating semiconductor and contact, each with two interfaces and its own orientation of the contact, which takes the strain. The learned potential PET-MAD chose each cell's endings and arrangement. Our DFT code then relaxed all but the semiconductor's middle in r²SCAN (PAW, 480 eV). A barrier joins r²SCAN's Fermi level to the bulk's HSE06 band edges through the electrostatic potential in that middle, with spin–orbit coupling in the valence edge. It and the interface energy are means of the cell's two interfaces. The interface energy is against the bulk semiconductor and the strained contact, whose strain energy is the learned potential's, at the chemical potentials given, which are in the middle of any range that is left free, and against the pure element for any added atoms. That with no reservoir has each cell at the potentials that favour it least, of those that the two crystals allow. A relaxation has settled once its forces are under 0.12 eV/Å and the next step promises under 0.03 eV, or once they are under 0.35 eV/Å and two steps have gained under 0.03 eV.", "check_against_measurements": {"summary": "The calculated electron barriers were compared with 84 published values, for cleanly laid metals and a few silicides on 16 semiconductors, and their difference between two semiconductors under one contact was 0.42 eV off (root mean square), or 0.38 eV without two partly finished cases. Diamond, SiC, GaN and ZnO were then set aside, as their barriers had been 0.6 to 1.2 eV off in separate checks of changing the contact, and on the other eleven it was 0.30 eV off, against 0.58 eV for predicting none, with barriers that were 0.16 eV too low on average, and nearly 0.4 eV on ZnS, ZnTe and CdTe. The difference between two contacts on one III–V crystal was worse than predicting none, and so was that between two nitrides or other such compounds on Si or Ge. On Ge, counting a later comparison, six of the seven contacts that were calculated under 0.35 eV measure 0.49 to 0.60. The ordered alloys, InAs, GaSb, AlSb, AlP, BP, BAs, BeTe, CdSe, the polar faces of CdS, compound contacts on any of these but Si and Ge, hole barriers, interface energies and the effect of changing the face are unchecked.", "properties": {"electron barrier": {"bar": "missed, with an error in a change of 0.42 eV, against a bar of 0.40 and 1.50 for predicting no change, once two partly finished cases are counted", "least_change_taken_as_resolved": "0.45 eV"}}, "failed": {"a barrier's change between two contacts on one III–V crystal": "an error in a change of 0.22 eV, against a bar of 0.40 and 0.17 for predicting no change", "a barrier's change between two nitrides or other such compounds on Si or Ge": "an error in a change of 0.36 eV, against a bar of 0.40 and 0.26 for predicting no change"}}, "notes": ["with one cell, the barrier is that of the arrangement found, and another search could give a different one", "arsenic's chemical potential is against its layers as r²SCAN relaxed them, which lie much further apart than in grey arsenic", "every interface is clean and at 0 K; the search lets the outer 3 to 4 Å of each crystal mix, which for a reactive metal can take up most or all of the contact, as that may be only 11 Å thick", "the search is short and can miss the lowest arrangement, and the barriers have no image lowering or band bending", "the k-mesh is shifted to leave out the zone's centre, so states at a band's very edge aren't sampled; a negative barrier means that the Fermi level lies in the band, and its size is rough", "VASP supplied the band edges' small steps from the k-mesh to the true extrema, and the spin–orbit shift"], "caution": "Some of these results are doubtful; see the notes after them.", "electron_barrier_eV": 0.33, "hole_barrier_eV": 1.93, "hse06_band_gap_eV": 2.26, "interface_energy_J_per_m2": 0.97, "interface_energy_with_no_reservoir_J_per_m2": 2.05, "values_are": "means over the cells", "cells_without_a_result": 0, "barrier_standard_error_eV": 0.19, "barrier_standard_error_is": "from the difference between a cell's two interfaces", "chemical_potentials_against_the_elements_eV": {"Al": -0.75, "P": -0.75, "Y": -1.83, "As": -1.83}, "cells": [{"contact_face": "(110)", "contact_strains_percent": [-0.4, -6.1], "area_angstrom2": 89.8, "formula": "Al51As23P55Y28", "electron_barrier_eV": 0.33, "hole_barrier_eV": 1.93, "interface_energy_J_per_m2": 0.97, "rough_electron_barriers_at_the_semiconductors_upper_and_lower_faces_from_the_field_in_its_middle_eV": [0.52, 0.14], "k_mesh": [4, 2, 1], "largest_force_eV_per_angstrom": 0.088, "relaxation_settled": true, "thickest_mixed_layer_angstrom": 0.2, "contact_atoms": 51, "contact_atoms_over_3.6_angstrom_from_the_semiconductors": 29, "structure_from_the_learned_potential": {"lattice_angstrom": [[7.738, 0.0, 0.0], [0.0, 11.608, 0.0], [-0.016, 4.97, 37.99]], "species": ["As", "Y", "Y", "As", "Y", "Y", "As", "As", "P", "As", "As", "Y", "Y", "As", "Y", "Y", "Al", "Al", "Al", "P", "P", "P", "P", "P", "P", "Al", "Al", "Al", "Al", "Al", "Al", "P", "P", "P", "P", "P", "P", "Al", "Al", "Al", "Al", "Al", "Al", "P", "P", "P", "P", "P", "P", "Al", "Al", "Al", "Al", "Al", "Al", "P", "P", "P", "P", "P", "P", "Al", "Al", "Al", "Al", "Al", "Al", "P", "P", "P", "P", "P", "P", "Al", "Al", "Al", "Al", "Al", "Al", "P", "P", "P", "P", "P", "P", "Al", "Al", "Al", "Al", "Al", "Al", "P", "P", "P", "P", "P", "P", "Al", "Al", "Al", "Al", "Al", "Al", "P", "P", "P", "P", "P", "P", "Al", "Al", "Al", "Al", "Al", "Al", "P", "P", "P", "P", "P", "P", "Y", "Y", "Y", "Y", "Y", "Y", "As", "As", "As", "As", "Y", "Y", "Y", "Y", "Y", "Y", "As", "As", "As", "As", "Y", "Y", "Y", "Y", "As", "As", "As", "As", "Y", "Y", "Y", "Y", "As", "As", "As", "As"], "cartesian_positions_angstrom": [[3.877, 5.693, -14.878], [3.879, 2.806, -14.963], [0.008, 2.805, -14.954], [0.01, 5.683, -14.821], [0.006, 8.592, -14.806], [3.898, 8.603, -14.785], [0.013, 11.503, -14.622], [3.878, 11.512, -14.566], [5.792, 8.508, -12.792], [5.816, 2.824, -12.831], [1.936, 2.83, -12.828], [5.748, 5.778, -12.824], [2.001, 5.749, -12.818], [2.022, 8.521, -12.715], [5.874, 11.348, -12.449], [1.873, 11.402, -12.426], [7.707, 8.074, -11.515], [0.001, 3.413, -11.418], [3.881, 3.133, -11.387], [3.875, 5.394, -10.54], [7.736, 5.737, -10.533], [3.868, 10.798, -10.359], [7.727, 9.997, -10.298], [0.011, 1.561, -10.131], [3.874, 1.395, -9.807], [1.984, 5.765, -9.049], [5.758, 5.759, -9.043], [1.947, 9.888, -8.958], [5.784, 9.891, -8.947], [5.918, 1.836, -8.682], [1.832, 1.842, -8.678], [5.763, 7.776, -7.736], [1.977, 7.779, -7.742], [1.925, 3.912, -7.557], [5.819, 3.905, -7.555], [1.911, 11.565, -7.338], [5.823, 11.568, -7.33], [3.865, -0.007, -6.07], [3.871, 3.878, -6.158], [3.868, 7.742, -6.222], [0.0, -0.019, -6.04], [0.004, 3.883, -6.144], [0.003, 7.754, -6.259], [3.869, 1.935, -4.788], [3.869, 5.804, -4.788], [3.869, 9.673, -4.788], [0.0, 1.935, -4.788], [0.0, 5.804, -4.788], [0.0, 9.673, -4.788], [5.804, 9.673, -3.42], [5.804, 1.935, -3.42], [5.804, 5.804, -3.42], [1.935, 9.673, -3.42], [1.935, 1.935, -3.42], [1.935, 5.804, -3.42], [5.804, 11.608, -2.052], [5.804, 3.869, -2.052], [5.804, 7.738, -2.052], [1.935, 11.608, -2.052], [1.935, 3.869, -2.052], [1.935, 7.738, -2.052], [0.0, 7.738, -0.684], [0.0, 0.0, -0.684], [0.0, 3.869, -0.684], [3.869, 7.738, -0.684], [3.869, 0.0, -0.684], [3.869, 3.869, -0.684], [0.0, 9.673, 0.684], [0.0, 1.935, 0.684], [0.0, 5.804, 0.684], [3.869, 9.673, 0.684], [3.869, 1.935, 0.684], [3.869, 5.804, 0.684], [1.935, 5.804, 2.052], [1.935, 9.673, 2.052], [1.935, 1.935, 2.052], [5.804, 5.804, 2.052], [5.804, 9.673, 2.052], [5.804, 1.935, 2.052], [1.935, 7.738, 3.42], [1.935, 11.608, 3.42], [1.935, 3.869, 3.42], [5.804, 7.738, 3.42], [5.804, 11.608, 3.42], [5.804, 3.869, 3.42], [3.869, 3.869, 4.788], [3.869, 7.738, 4.788], [3.869, 0.0, 4.788], [7.738, 3.869, 4.788], [7.738, 7.738, 4.788], [7.738, 0.0, 4.788], [3.868, 5.788, 6.168], [3.868, 9.688, 6.167], [3.869, 1.934, 6.166], [7.738, 5.788, 6.167], [7.738, 9.688, 6.166], [7.738, 1.934, 6.166], [5.803, 1.935, 7.519], [1.934, 1.935, 7.519], [5.804, 9.667, 7.528], [1.934, 9.667, 7.528], [5.803, 5.808, 7.53], [1.934, 5.808, 7.53], [5.804, 7.739, 8.868], [1.935, 7.739, 8.868], [5.802, 3.84, 8.935], [1.933, 3.84, 8.935], [5.801, 0.029, 8.935], [1.932, 0.029, 8.935], [3.87, 7.74, 10.218], [0.001, 7.74, 10.218], [3.868, 3.869, 10.288], [-0.001, 3.868, 10.288], [3.868, -0.006, 10.282], [7.737, -0.006, 10.282], [7.733, 5.872, 11.65], [3.864, 5.872, 11.65], [7.733, 9.606, 11.649], [3.864, 9.606, 11.649], [3.865, 1.94, 11.976], [7.735, 1.94, 11.976], [5.801, 4.276, 12.803], [1.932, 4.276, 12.803], [1.931, 11.23, 12.782], [5.801, 11.23, 12.782], [3.863, 7.753, 14.467], [7.732, 7.754, 14.465], [3.867, 4.785, 14.87], [-0.002, 4.785, 14.87], [-0.003, 10.734, 14.839], [3.866, 10.734, 14.838], [7.734, 1.957, 14.995], [3.865, 1.958, 14.995], [1.931, 4.855, 16.928], [1.933, 10.652, 16.874], [5.802, 4.854, 16.928], [5.799, 10.652, 16.875], [5.802, 1.953, 16.981], [5.801, 7.752, 16.58], [1.932, 1.953, 16.979], [1.932, 7.752, 16.58], [7.74, 1.962, 19.053], [7.734, 7.744, 18.822], [3.867, 1.959, 19.048], [3.865, 7.747, 18.822], [3.866, 10.641, 18.969], [3.867, 4.869, 19.046], [-0.004, 10.642, 18.961], [-0.003, 4.869, 19.052], [5.811, 10.66, 21.034], [5.793, 4.858, 21.176], [1.919, 10.662, 21.033], [1.939, 4.856, 21.175], [1.929, 7.754, 20.961], [1.941, 1.963, 21.116], [5.799, 7.754, 20.96], [5.798, 1.964, 21.109]]}, "structure_relaxed_in_r2scan": {"lattice_angstrom": [[7.738, 0.0, 0.0], [0.0, 11.608, 0.0], [-0.017, 4.979, 38.025]], "species": ["As", "Y", "Y", "As", "Y", "Y", "As", "As", "P", "As", "As", "Y", "Y", "As", "Y", "Y", "Al", "Al", "Al", "P", "P", "P", "P", "P", "P", "Al", "Al", "Al", "Al", "Al", "Al", "P", "P", "P", "P", "P", "P", "Al", "Al", "Al", "Al", "Al", "Al", "P", "P", "P", "P", "P", "P", "Al", "Al", "Al", "Al", "Al", "Al", "P", "P", "P", "P", "P", "P", "Al", "Al", "Al", "Al", "Al", "Al", "P", "P", "P", "P", "P", "P", "Al", "Al", "Al", "Al", "Al", "Al", "P", "P", "P", "P", "P", "P", "Al", "Al", "Al", "Al", "Al", "Al", "P", "P", "P", "P", "P", "P", "Al", "Al", "Al", "Al", "Al", "Al", "P", "P", "P", "P", "P", "P", "Al", "Al", "Al", "Al", "Al", "Al", "P", "P", "P", "P", "P", "P", "Y", "Y", "Y", "Y", "Y", "Y", "As", "As", "As", "As", "Y", "Y", "Y", "Y", "Y", "Y", "As", "As", "As", "As", "Y", "Y", "Y", "Y", "As", "As", "As", "As", "Y", "Y", "Y", "Y", "As", "As", "As", "As"], "cartesian_positions_angstrom": [[3.878, 5.673, -14.89], [3.88, 2.792, -14.982], [0.008, 2.79, -14.976], [0.01, 5.665, -14.834], [0.016, 8.572, -14.798], [3.9, 8.583, -14.831], [0.011, 11.492, -14.643], [3.876, 11.491, -14.597], [5.751, 8.488, -12.751], [5.809, 2.784, -12.803], [1.942, 2.796, -12.804], [5.751, 5.762, -12.866], [1.999, 5.736, -12.861], [2.078, 8.504, -12.648], [5.864, 11.302, -12.524], [1.879, 11.377, -12.502], [7.705, 8.064, -11.568], [-0.0, 3.417, -11.438], [3.879, 3.123, -11.389], [3.874, 5.361, -10.518], [7.731, 5.731, -10.51], [3.863, 10.844, -10.334], [7.719, 9.977, -10.309], [0.015, 1.59, -10.089], [3.878, 1.417, -9.762], [1.985, 5.758, -9.076], [5.752, 5.75, -9.067], [1.93, 9.891, -8.994], [5.79, 9.892, -8.977], [5.93, 1.852, -8.668], [1.828, 1.859, -8.662], [5.755, 7.776, -7.743], [1.978, 7.781, -7.75], [1.927, 3.928, -7.536], [5.817, 3.92, -7.535], [1.912, 11.554, -7.345], [5.823, 11.557, -7.337], [3.866, -0.007, -6.084], [3.871, 3.881, -6.169], [3.866, 7.742, -6.244], [0.001, -0.02, -6.057], [0.003, 3.887, -6.155], [0.0, 7.756, -6.29], [3.869, 1.935, -4.788], [3.869, 5.804, -4.788], [3.869, 9.673, -4.788], [0.0, 1.935, -4.788], [0.0, 5.804, -4.788], [0.0, 9.673, -4.788], [5.804, 9.673, -3.42], [5.804, 1.935, -3.42], [5.804, 5.804, -3.42], [1.935, 9.673, -3.42], [1.935, 1.935, -3.42], [1.935, 5.804, -3.42], [5.804, 11.608, -2.052], [5.804, 3.869, -2.052], [5.804, 7.738, -2.052], [1.935, 11.608, -2.052], [1.935, 3.869, -2.052], [1.935, 7.738, -2.052], [0.0, 7.738, -0.684], [0.0, 0.0, -0.684], [0.0, 3.869, -0.684], [3.869, 7.738, -0.684], [3.869, 0.0, -0.684], [3.869, 3.869, -0.684], [0.0, 9.673, 0.684], [0.0, 1.935, 0.684], [0.0, 5.804, 0.684], [3.869, 9.673, 0.684], [3.869, 1.935, 0.684], [3.869, 5.804, 0.684], [1.935, 5.804, 2.052], [1.935, 9.673, 2.052], [1.935, 1.935, 2.052], [5.804, 5.804, 2.052], [5.804, 9.673, 2.052], [5.804, 1.935, 2.052], [1.935, 7.738, 3.42], [1.935, 11.608, 3.42], [1.935, 3.869, 3.42], [5.804, 7.738, 3.42], [5.804, 11.608, 3.42], [5.804, 3.869, 3.42], [3.869, 3.869, 4.788], [3.869, 7.738, 4.788], [3.869, 0.0, 4.788], [7.738, 3.869, 4.788], [7.738, 7.738, 4.788], [7.738, 0.0, 4.788], [3.868, 5.794, 6.157], [3.868, 9.684, 6.158], [3.868, 1.935, 6.142], [7.738, 5.794, 6.157], [7.738, 9.684, 6.158], [7.737, 1.935, 6.142], [5.802, 1.938, 7.507], [1.933, 1.938, 7.507], [5.803, 9.666, 7.543], [1.933, 9.666, 7.543], [5.803, 5.812, 7.543], [1.934, 5.812, 7.543], [5.802, 7.739, 8.881], [1.933, 7.739, 8.882], [5.802, 3.838, 8.897], [1.933, 3.838, 8.896], [5.802, 0.037, 8.895], [1.933, 0.037, 8.895], [3.868, 7.744, 10.259], [-0.002, 7.743, 10.259], [3.867, 3.867, 10.262], [-0.002, 3.867, 10.262], [3.867, 0.009, 10.258], [7.736, 0.008, 10.258], [7.736, 5.824, 11.628], [3.867, 5.825, 11.629], [7.736, 9.662, 11.626], [3.867, 9.662, 11.626], [3.867, 1.944, 11.906], [7.736, 1.943, 11.906], [5.801, 4.192, 12.821], [1.932, 4.192, 12.821], [1.932, 11.31, 12.804], [5.802, 11.311, 12.804], [3.864, 7.745, 14.549], [7.733, 7.745, 14.55], [3.866, 4.779, 14.852], [-0.003, 4.776, 14.852], [-0.003, 10.728, 14.822], [3.866, 10.73, 14.821], [7.736, 1.948, 15.081], [3.868, 1.949, 15.08], [1.931, 4.844, 16.934], [1.933, 10.657, 16.884], [5.801, 4.844, 16.934], [5.799, 10.656, 16.884], [5.801, 1.95, 17.026], [5.8, 7.747, 16.629], [1.934, 1.95, 17.025], [1.93, 7.748, 16.629], [7.739, 1.959, 19.094], [7.734, 7.749, 18.868], [3.868, 1.957, 19.098], [3.864, 7.747, 18.869], [3.865, 10.64, 18.981], [3.865, 4.867, 19.058], [-0.004, 10.64, 18.976], [-0.004, 4.867, 19.063], [5.806, 10.656, 21.03], [5.795, 4.849, 21.156], [1.923, 10.656, 21.03], [1.936, 4.847, 21.156], [1.927, 7.744, 20.994], [1.93, 1.956, 21.155], [5.799, 7.745, 20.994], [5.812, 1.957, 21.15]]}}], "notes_on_the_results": {"notes": ["in cell 1 the two interfaces together are rich in the semiconductor's anions, as the search could choose among a face's endings and add atoms; a real contact with fewer to draw on could have another barrier", "the search could add or remove atoms at the chemical potentials given, as if from a reservoir, and the interface energy includes what that gained; had the two crystals been their only source, with pure elements left over, the same cells would give 2.05 J/m², or less if those elements reacted in turn"]}, "run_times": ["structure search with the learned potential PET-MAD, 5 runs (106 to 160 atoms): 503 to 720 s each on 16 vCPUs (AMD EPYC).", "r²SCAN relaxation in our DFT code (157 atoms): 106 s on 16 vCPUs (AMD EPYC).", "r²SCAN single point in our DFT code (157 atoms): 327 s on 16 vCPUs (AMD EPYC)."]}